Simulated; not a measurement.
{"formula": "Ag3PaCl8", "space_group": "C222", "property": "electric field gradients and quadrupole couplings", "method": {"name": "r²SCAN+rVV10", "program": "dft", "known_error": "In our tests on 74 crystals, 83 quadrupole couplings of various elements lay typically 10% from the measured ones, and within 25% four times in five, though small ones can be far off."}, "notes": ["The gradients are for atoms at rest. Vzz is the tensor's principal value of largest size. A coupling is the size of eQVzz/h, for the isotope's tabulated quadrupole moment Q (Stone, IAEA, INDC(NDS)-0833, 2021). A site's number counts its element's sites in the structure's order. The gradients are calculated with harder PAW data than usual, which can change the gradients at elements other than Pa by about a tenth.", "Spin–orbit coupling is left out, which can move the gradients at and beside Pa. In our tests it moved some heavy elements' by next to nothing, and Bi's in Bi₂Se₃ by over half.", "The remaining notes are on the crystal's structure and ground state.", "Few compounds of Pa have been made, so a missing competing phase is likelier than usual.", "Where empty 5f levels set the gap, that in r²SCAN+rVV10 can be far narrower than a hybrid functional's, and we haven't tested it against measurement.", "With spin–orbit coupling a gap in r²SCAN+rVV10 is usually too narrow, so it needn't be nearer the real one than the gap without."], "caution": "Some of these results are doubtful; see the notes after them.", "structure": {"cell": {"a": 9.519, "b": 8.45, "c": 7.925}, "sites": [["Ag", "2a", 0, 0, 0], ["Ag", "4k", 0.25, 0.25, 0.9576], ["Pa", "2d", 0, 0, 0.5], ["Cl", "4g", 0, 0.3026, 0], ["Cl", "4h", 0, 0.2948, 0.5], ["Cl", "8l", 0.2002, -0.0033, 0.7235]], "relaxed_in": "r²SCAN+rVV10", "starting_structure": "a calculated one from the Alexandria database"}, "values": {"sites": {"Ag1": {"Vzz_1e21_V_per_m2": -12.5, "asymmetry": 0.51}, "Ag2": {"Vzz_1e21_V_per_m2": -13.3, "asymmetry": 0.19}, "Pa": {"Vzz_1e21_V_per_m2": 16.9, "asymmetry": 0.84, "Vzz_axis": "along c"}, "Cl1": {"Vzz_1e21_V_per_m2": -13.0, "asymmetry": 0.86, "isotope": "35Cl", "quadrupole_coupling_size_MHz": 25.6, "highest_NQR_line_MHz": 14.3}, "Cl2": {"Vzz_1e21_V_per_m2": 3.05, "asymmetry": 0.19, "isotope": "35Cl", "quadrupole_coupling_size_MHz": 6.03, "highest_NQR_line_MHz": 3.03}, "Cl3": {"Vzz_1e21_V_per_m2": 4.12, "asymmetry": 0.67, "isotope": "35Cl", "quadrupole_coupling_size_MHz": 8.15, "highest_NQR_line_MHz": 4.37}}}, "ground_state": {"method": "r²SCAN+rVV10", "program": "dft", "energy_above_hull_meV_per_atom": 54, "magnetic_order": "none"}, "notes_on_the_results": {"notes": ["Where the asymmetry is near 1, Vzz's sign and axis say little.", "The remaining notes are on the crystal's structure and ground state.", "The crystal's relaxation moved far from the starting structure."]}, "run_times": {"this_property": ["r²SCAN+rVV10 single point with electric field gradients (12 atoms, 128 k-points, 800 eV cutoff): 5.7 min on 4 vCPUs (Intel Xeon)."]}}